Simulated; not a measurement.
{"formula": "La2RhAu3", "space_group": "Pmm2", "property": "plasma frequency and Fermi velocity", "method": {"name": "r²SCAN", "program": "The DFT code and BoltzTraP2 26.3.1", "known_error": "In our tests on 28 metals, its plasma frequencies missed the measured ones by 13% in the median and were mostly too high, most of all in the magnets Fe and FeSn, at 1.7 and 2.6 times the measured."}, "notes": ["BoltzTraP2 interpolated the bands from 4396 irreducible k-points. The sums over the Fermi surface are at 300 K, without spin–orbit coupling. The plasma frequency is Drude's, unscreened. All electrons are taken to have one mean free path λ, which isn't calculated. Correlations that make electrons heavier are left out."], "structure": {"cell": {"a": 3.876, "b": 5.009, "c": 7.487}, "sites": [["La", "1a", 0, 0, 0], ["La", "1b", 0, 0.5, 0.4739], ["Rh", "1c", 0.5, 0, 0.2638], ["Au", "1c", 0.5, 0, 0.6308], ["Au", "1d", 0.5, 0.5, 0.1623], ["Au", "1d", 0.5, 0.5, 0.799]], "relaxed_in": "r²SCAN", "starting_structure": "a calculated one from the Alexandria database"}, "values": {"plasma_frequency_eV": 3.2, "rms_fermi_velocity_1e5_m_per_s": 4.11, "resistivity_times_mean_free_path_1e-16_ohm_m2": 21.5, "lowest_plasma_frequency_eV": 2.56, "highest_plasma_frequency_eV": 3.77, "resistivity_times_mean_free_path_along_best_axis_1e-16_ohm_m2": 14.8, "resistivity_times_mean_free_path_along_worst_axis_1e-16_ohm_m2": 31.0}, "ground_state": {"method": "r²SCAN", "program": "dft", "energy_above_hull_meV_per_atom": 56, "magnetic_order": "none"}, "notes_on_the_results": {"notes": ["The plasma frequency is 3.77 eV along b, 3.14 along a and 2.56 along c, with a root mean square of 3.20. On their own k-mesh, these sums have 0.56 states per eV and atom at the Fermi level.", "The resistivity times λ is 14.8 × 10⁻¹⁶ Ω m² along b, 25.2 along a and 31.0 along c, with a harmonic mean of 21.5."]}, "run_times": {"this_property": ["r²SCAN single point with band energies (6 atoms, 320 k-points, bands at 99 k-points): 26 s on 4 vCPUs (AMD EPYC).", "r²SCAN single point with band energies, 11 runs (6 atoms, 320 k-points): from 12 s (bands at 252 k-points) to 37 s (bands at 1,466 k-points) on 16 vCPUs (AMD EPYC), summing to 4.4 min.", "BoltzTraP2, band interpolation and Boltzmann transport, 4 runs (6 atoms): from 6 s (5 bands, 99 irreducible k-points) to 18 s (6 bands, 1,630 irreducible k-points) on 4 vCPUs (AMD EPYC), summing to 39 s.", "BoltzTraP2, band interpolation and Boltzmann transport (6 atoms, 6 bands, 4,396 irreducible k-points): 64 s on 32 vCPUs (Intel Xeon).", "Together these used 1.8 vCPU-hours."]}}